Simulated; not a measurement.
{"formula": "FrCaH3", "space_group": "Pm-3m", "property": "lattice thermal conductivity", "of": {"temperature_K": 600}, "method": {"name": "the phonons' Boltzmann equation with three-phonon, four-phonon and isotope scattering, and wave-like tunnelling between branches, on forces from r²SCAN", "program": "The DFT code, phono3py 4.13 and FourPhonon 1.3, with our own scripts for the force constants", "known_error": "In our tests near 300 K, some in PBEsol, crystals that were too anharmonic for this method or had imaginary modes came out at 0.3 to 4 times the measured value."}, "notes": ["The crystal is taken as perfectly ordered, and any mixing of its elements on one kind of site, as in a solid solution, would usually lower the conductivity, and greatly if their masses differ widely.", "Fr is taken as one isotope, and the defects that radioactive decay leaves in a real crystal, which lower its conductivity, are left out.", "Wavevectors q are in the reciprocal axes of the conventional cell.", "The vibrations are calculated without spin–orbit coupling, which can shift them with such heavy atoms.", "The remaining notes are on the crystal's structure and ground state.", "Rough estimates, from structures that learned potentials relaxed, put some other structures of this formula higher, and DFT didn't calculate them.", "Nearly all the compounds of Fr from which the hull is built are copies of like elements' compounds, so a missing competing phase is likelier than usual.", "The gap in r²SCAN is typically 20 to 30% too narrow, by our tests.", "With spin–orbit coupling a gap in r²SCAN is usually too narrow, so it needn't be nearer the real one than the gap without."], "caution": "Some of these results are doubtful; see the notes after them.", "structure": {"cell": {"a": 4.645}, "sites": [["Fr", "1a", 0, 0, 0], ["Ca", "1b", 0.5, 0.5, 0.5], ["H", "3c", 0, 0.5, 0.5]], "relaxed_in": "r²SCAN", "starting_structure": "a guess, made by putting other elements into another crystal's structure, with its cell estimated from like compounds, by learned potentials and a fit to DFT's volumes"}, "values": {"conductivity_W_per_m_K": null}, "ground_state": {"method": "r²SCAN", "program": "dft", "energy_above_hull_meV_per_atom": 13, "magnetic_order": "none"}, "notes_on_the_results": {"notes": ["The conductivity isn't settled, since at 600 K the calculated widths of its phonons are on average 15.3% of their frequencies, counting none as over 100%, and we trust this perturbation theory only up to 8%. The fitted force constants give no imaginary phonon.", "The solution itself came to 2.03 W/(m K), as a mean over directions. That and the figures below may be far off, and count as no values. In our tests, crystals that were too anharmonic mostly came out at 0.4 to 0.9 times their measured conductivities, but CuI at 4 times. The force constants were fitted to the forces in 74 randomly displaced supercells, with Born charges found by perturbation theory with r²SCAN.", "The heat capacity is 1.78 MJ/(m³ K). In displacements as large as classical thermal motion's, the cubic forces are 29% of the harmonic ones. The strongest bonds set that figure, which says little of a loosely held atom. Over all the modes, most of which carry little heat, the phonons' widths are on average 15.3% of their frequencies. Four-phonon collisions make 15% of the scattering of those that carry the heat.", "Half of the heat is carried by phonons below 44 cm⁻¹, and nine tenths below 167, in a spectrum that reaches 1199 and whose widest gap runs from 193 to 436. Half is carried by free paths of over 6.6 nm, in modes that hold 3.6% of the heat capacity. Half is carried by phonons that are faster than 2.1 km/s, and half by those that live longer than 7.7 ps. These medians follow whichever modes still carry the heat, so more scattering can raise them.", "By frequency, in steps of 100 cm⁻¹ from zero, the shares of the heat are 56, 38, 0, 0, 1 and 2%, with 4% above 600. By branch, counted from the lowest at each wavevector, the first 6 carry 13, 21, 21, 16, 15 and 8%, and the other 9 together 6%.", "These are the 8 modes with the largest shares of the heat on this mesh of 2,197 wavevectors, each with its number of equivalent wavevectors, its frequency, speed and lifetime, and their joint share: branch 3 at q = (1/13, 1/13, 0), ×12, 25 cm⁻¹, 2.9 km/s, 35 ps, 6.1%; branch 3 at q = (1/13, 0, 0), ×6, 18 cm⁻¹, 3.0 km/s, 44 ps, 4.8%; branch 2 at q = (1/13, 1/13, 0), ×12, 17 cm⁻¹, 2.0 km/s, 43 ps, 3.6%; branch 1 at q = (1/13, 0, 0), ×6, 12 cm⁻¹, 2.1 km/s, 48 ps, 2.5%; branch 2 at q = (1/13, 0, 0), ×6, 12 cm⁻¹, 2.1 km/s, 48 ps, 2.5%; branch 3 at q = (2/13, 1/13, 0), ×24, 37 cm⁻¹, 2.2 km/s, 15 ps, 2.5%; branch 2 at q = (2/13, 1/13, 0), ×24, 25 cm⁻¹, 1.8 km/s, 23 ps, 2.3%; branch 3 at q = (1/13, 1/13, 1/13), ×8, 31 cm⁻¹, 2.7 km/s, 21 ps, 1.9%. The modes nearest Γ also stand for the longer waves that the mesh misses, so their shares, and those of the lowest frequencies, depend on the mesh. The four-phonon rates are sampled at random, so the lifetime and share of a mode that is scattered mostly that way can be far off.", "It would be 18% higher without four-phonon scattering, 1% higher with one isotope of each element, and 2% lower by relaxation times, which treat every collision as resisting the flow. Tunnelling between modes gives 13% of it, or 0.27 W/(m K), which is left out of the shares of the heat above. Our own correction for the longest sound waves, which phono3py's mesh samples poorly, gives 8% of the conductivity. In grains of 100 nm, whose walls scatter every phonon, it is 1.67 W/(m K), or 82% as much. That includes 0.27 W/(m K) of tunnelling, which was calculated again with the walls' scattering added to the modes' widths. Of the heat in those grains, tunnelling aside, half is carried below 124 cm⁻¹ and nine tenths below 174, and the lowest three branches carry 46%. Tunnelling isn't calculated again for the mean values without four-phonon scattering and with one isotope of each element, but is held at 0.27 W/(m K).", "By the fitted force constants, the lowest optical mode at Γ is 113 cm⁻¹, with 81% of its kinetic energy on Ca and 16% on Fr; and the lowest mode of the waves that double the cell, at M, is 46 cm⁻¹, with 100% of its kinetic energy on Fr. A mode can be low because its atoms are heavy, so these shares needn't show which atom is held most loosely.", "At 600 K its phonons are strongly damped. Heat then also shifts their frequencies, which is left out, and can change the value by a third or more. Hydrogen's zero-point motion is large, and its effect on the force constants is left out. In our test, r²SCAN gave LiH 1.5 times its measured conductivity, and NaH 3 times a pressed pellet's.", "A separate calculation of its harmonic spectrum, by frozen waves, found no imaginary mode at its own wavevectors."]}, "run_times": {"this_property": ["Drawing of randomly displaced supercells: 1 s on 4 vCPUs (AMD EPYC).", "r²SCAN single point, 60 runs: from 13 s (20 atoms, 12 k-points) to 54 s (30 atoms, 12 k-points) on 4 vCPUs (Intel Xeon), summing to 29 min.", "r²SCAN single point, 18 runs (30 atoms): from 6 s to 26 s (both of those: 16 k-points) on 16 vCPUs, summing to 4.5 min.", "r²SCAN DFPT permittivity and Born charges with their ground state (5 atoms, 5×5×5 k-mesh, 6×6×6 k-mesh for the field's response in a reduced basis, 10×10×10 k-mesh for the sum of the electric susceptibility): 46 s on 4 vCPUs (Intel Xeon).", "phono3py and FourPhonon, phonon Boltzmann transport with three-phonon scattering and randomly sampled four-phonon processes, after a fit of force constants to given forces (5 atoms, 2,197 three-phonon q-points): 54 s on 16 vCPUs (AMD EPYC).", "Together these used 3.4 vCPU-hours."]}}